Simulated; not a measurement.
{"formula": "Tl3PaPu2Te6", "space_group": "C2/m", "property": "band gap", "method": {"name": "HSE06, without phonons or spin–orbit coupling", "program": "dft", "known_error": "We have no test on such magnets, and in our tests on four magnetic dioxides of actinides HSE06 missed the measured gap by 0.3 eV on average."}, "notes": ["Whether the gap is direct is judged in the zone of the magnetic cell, which is twice as large as the crystal's primitive cell and folds its bands.", "Spin–orbit coupling, which is left out, may narrow or close this gap.", "In our tests on 202 insulators with thallium, it took 0.15 eV off the gap in the median, and up to 1.0.", "HSE06 with spin–orbit coupling isn't set up here for magnets.", "The remaining notes are on the crystal's structure and ground state.", "Few compounds of Pa have been made, so a missing competing phase is likelier than usual.", "A partly filled 5f shell has several states in r²SCAN, and a calculation can end in one that is up to 0.1 eV per atom above the lowest, with another gap and another ranking of the magnetic orders. In our tests, r²SCAN's volumes for metals with moments on uranium, plutonium or americium ran from 6% too small to 15% too large.", "DFT can miss strong correlation in the 5f bands of protactinium and plutonium, so the real states at the Fermi level may be quite different.", "r²SCAN+rVV10 can give a metal moments that are too large, or that the real one lacks, and can choose the wrong order."], "caution": "Some of these results are doubtful; see the notes after them.", "structure": {"cell": {"a": 7.813, "b": 13.566, "c": 8.48, "beta": 107.99}, "sites": [["Tl", "2a", 0, 0, 0], ["Tl", "4g", 0, 0.3312, 0], ["Pa", "2d", 0, 0.5, 0.5], ["Pu", "4h", 0, 0.1667, 0.5], ["Te", "4i", 0.2482, 0, 0.7216], ["Te", "8j", 0.2358, 0.3373, 0.7194]], "relaxed_in": "r²SCAN+rVV10", "starting_structure": "a calculated one from the Alexandria database"}, "values": {"band_gap_eV": 0.64, "gap_type": "indirect", "least_direct_gap_eV": 0.7, "band_gap_with_spin_orbit_eV": null}, "ground_state": {"method": "r²SCAN+rVV10", "program": "dft", "energy_above_hull_meV_per_atom": 6, "band_gap_eV": 0.0, "band_gap_with_spin_orbit_eV": 0.0, "magnetic_order": "antiferromagnetic", "kind_of_order_is_decided_in_this_method": false}, "notes_on_the_results": {"notes": ["HSE06's state is the lower of two that were found with the d or f orbitals filled differently, by 6 meV per atom.", "The structure was relaxed as a metal's, since r²SCAN+rVV10 leaves it no gap.", "The remaining notes are on the crystal's structure and ground state.", "The ground state's moments on protactinium and plutonium are the spins alone, without the orbital moments that spin–orbit coupling brings. The real moments on protactinium and plutonium, and their order, may be quite different, and in many such metals they vanish.", "The magnetic order is undecided, since the lowest states are too close to rank with confidence."]}, "run_times": {"this_property": ["HSE06 single point with band energies, 3 runs (24 atoms, 12 k-points, bands at 7 k-points, spin-polarised): 48 min to 2.0 h each on 32 vCPUs (Intel Xeon), summing to 3.7 h.", "PBEsol+U single point, with its SCF unconverged (24 atoms, 4 k-points, spin-polarised): 3.2 min on 4 vCPUs (Intel Xeon).", "PBEsol+U single point, 2 runs (24 atoms, 4 k-points, spin-polarised): 77 s to 14 min each on 4 vCPUs (Intel Xeon).", "PBEsol+U search for the lowest filling of the orbitals (24 atoms, 4 k-points, spin-polarised, light settings): 15 min on 16 vCPUs (Intel Xeon).", "Together these used 123 vCPU-hours."]}}